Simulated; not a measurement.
{"step": "SiF2CH3* → SiFCH3* + F*", "face": "Ti₅Si₃(0001)", "about": "Part of a network of reactions for the thermal atomic layer deposition of Ti5Si3 on itself. The slab was cut from the crystal at rev-vdW-DF2's lattice (a = 7.444, c = 5.105 Å), and is 7.7 Å thick, with its lowest 53% of atoms held and Si and Ti outermost. In rev-vdW-DF2 it had the lowest surface energy of 13 endings of 3 low-index faces that aren't polar, each in its smallest cell, at chemical potentials midway between those of the film's equilibria with its two neighbouring solids. It's a magnet in rev-vdW-DF2, with up to 0.3 μB on an atom, and the learned potentials that proposed its structures take no spin. In rev-vdW-DF2's tests of this slab with Cl, CO and an adatom, a finer k-mesh than the energies' moved an energy of adsorption by up to 0.005 eV (0.2%), and more held layers by 0.08 eV (3.8%), where the percentages are of those energies' mean size. The moments lie in the slab's held underside, and the calculated crystal has none. They vary by a few μB a cell with the method and the k-mesh, at little cost in energy. r²SCAN+rVV10 would make the clean slab a stronger magnet, and 10 meV an atom lower than without spin, but that state isn't used.", "method": "Plane-wave PAW DFT in our DFT code. rev-vdW-DF2 made the structures and vibrations, from starts that learned potentials proposed, and r²SCAN+rVV10, optB88-vdW and RPBE are single points on those structures. optB88-vdW is close kin to rev-vdW-DF2, so their agreement shows little, and RPBE has no dispersion, so it binds large fragments too weakly. A star marks what is adsorbed. Each fragment is alone in its cell on a clean face, where a film that grows is crowded and rough. Energies are electronic, with no zero-point energy unless they say so. The slab is Ti54Si36, with its lowest 48 atoms held, in a cell of 1.44 nm² by 25 Å, with a dipole correction. Its k-mesh is 2×2 shifted for structures and 3×3 shifted for energies, which are extrapolated from a Gaussian smearing of 0.2 eV. Each energy had a search for lower electronic states. rev-vdW-DF2's also tested for a magnet, and the other methods have spin only where it found one. Wavenumbers are with the slab held still, so by the reduced mass the stretch of a bond to one of its atoms is too low, by up to about half where that atom is much the lighter. Reactants and products are each at their lowest found, and apart, from runs that aren't among those timed here. Atoms count as bonded within 1.22 times the sum of their covalent radii plus 0.1 Å, and hollows of different stacking aren't told apart.", "search": "The learned potential PET-MAD began 18 scans and 40 guesses with the bonds half made, and refined the lowest, which it also tried at 24 other places. Another learned potential climbed from 32 copies of the lowest tops. DFT tried 3 of the lowest paths, and a lower one may exist. Moves between sites and conformers are taken to be faster than the step. One calculator jumped between all these structures, which is the likely cause of any warning on its trajectory's energy.", "known_errors": ["Against 15 barriers of small molecules on Ru, Rh, Ir and NiAl, derived from measurements (three are those of functionals that match molecular beams, one of them RPBE), the mean absolute error was 0.41 eV (46% of the mean size) in rev-vdW-DF2, 0.50 (55%) in r²SCAN+rVV10, 0.35 (39%) in optB88-vdW and 0.16 (18%) in RPBE. On average rev-vdW-DF2 put the 7 from the gas 0.56 eV (77%) too low, the 5 splittings on the surface 0.29 eV (31%) too low and the 3 recombinations 0.28 eV (22%) too high. In rev-vdW-DF2, 29 differences between them of over 0.2 eV (0.87 on average) were 58% off, and 86% had the right sign. So rev-vdW-DF2 missed our pass mark (0.2 eV and 25%, with differences under 50% off and 85% right in sign). RPBE met it. Trends between faces are barely tested. No measured case had a halogen, a precursor or a large ligand, or was on Mo or a silicide.", "A random 162 steps were searched again on PET-MAD alone, about three times as hard and from another seed. In rev-vdW-DF2 its top was over 0.1 eV lower (about 14% of a typical barrier) in 24, and that much higher in 11. Only 10 of the lower ones were converged saddles that lead to the products, and those were at most 0.5 eV lower.", "As a test of the program alone, VASP made r²SCAN+rVV10 single points on the same structures for 1099 steps of smaller fragments without spin. Its barriers differed from our DFT code's by a mean 0.004 eV (0.6% of their mean size), and by at most 0.03."], "outcome": "The top is a saddle that was converged on DFT's forces, with a negative curvature along its mode. DFT relaxations from its two sides gave the structures before and after it. Those could stop at 0.05 eV/Å, so either may be a shelf and no true minimum.", "top_above_the_reactants_eV": {"r²SCAN+rVV10": 1.22, "optB88-vdW": 1.16}, "reaction_energy_eV": {"rev-vdW-DF2": -0.8, "r²SCAN+rVV10": -0.76, "optB88-vdW": -0.76, "RPBE": -0.48, "range": "0.32 eV, 46% of their mean size (0.04 eV without RPBE)", "signs": "agree"}, "rates": {"about": "By transition-state theory, at kT/h over the highest in free energy of the top and the two sides, with no tunnelling, diffusion or count of equivalent paths. Where two fragments meet, a constant is per site, and is to be multiplied by both coverages. The adsorbate's atoms vibrate harmonically on a rigid slab, with imaginary modes and those under 50 cm⁻¹ raised to that, which understates the entropy of what is loosely bound.", "°C": [200, 300, 400], "forward": {"rev-vdW-DF2_zero_point_change_to_the_top_eV": -0.03, "rev-vdW-DF2_prefactor_over_the_top_at_300_°C_per_s": "4.1e+12", "log10_rate_constant_per_s": {"rev-vdW-DF2": [1.3, 3.3, 4.7], "r²SCAN+rVV10": [-0.1, 2.1, 3.7], "optB88-vdW": [0.4, 2.6, 4.1], "RPBE": [1.2, 3.2, 4.6], "range": [1.4, 1.2, 1.0], "range_without_RPBE": [1.4, 1.2, 1.0]}}, "backward": {"rev-vdW-DF2_zero_point_change_to_the_top_eV": 0.0, "rev-vdW-DF2_prefactor_over_the_top_at_300_°C_per_s": "3.6e+13", "log10_rate_constant_per_s": {"rev-vdW-DF2": [-6.5, -3.0, -0.5], "r²SCAN+rVV10": [-7.5, -3.8, -1.2], "optB88-vdW": [-7.0, -3.4, -0.8], "RPBE": [-3.3, -0.3, 1.8], "range": [4.2, 3.5, 3.0], "range_without_RPBE": [1.0, 0.8, 0.7]}}}, "in_rev-vdW-DF2": {"apart": {"SiF2CH3*": "Si to 3 Ti; F to 1 Ti (×2)", "SiFCH3*": "C to 1 Ti; H to 1 Ti; Si to 3 Ti; F to 1 Ti", "F*": "F to 3 Ti"}, "along_the_path": {"before": {"eV_against_the_top_on_the_structures_mesh": -0.13, "parting_Si5–F7_Å": 1.77, "bonded": "Si to 3 Si and 3 Ti; F to 1 Ti (×2)"}, "top": {"eV_against_the_top_on_the_structures_mesh": 0.0, "parting_Si5–F7_Å": 2.22, "bonded": "Si to 3 Si and 3 Ti; F to 1 Ti (×2)"}, "after": {"eV_against_the_top_on_the_structures_mesh": -0.22, "parting_Si5–F7_Å": 3.22, "bonded": "Si to 2 Si and 2 Ti; F to 1 Ti (×2)"}}, "at_the_top": {"bonds_to_the_slab_Å": {"Si5–Ti(s)": [2.45, 2.94, 2.99], "Si5–Si(s)": [2.68, 2.81, 2.85], "F6–Ti(s)": [2.19], "F7–Ti(s)": [1.92]}, "own_bonds_Å": {"C1–H2": 1.1, "C1–H3": 1.1, "C1–H4": 1.1, "C1–Si5": 1.88, "Si5–F6": 1.77, "Si5–F7": 2.22}, "bader_charge_e": -0.84, "bader_charges_e": {"C1": -0.71, "H2": 0.02, "H3": 0.03, "H4": 0.05, "Si5": 1.38, "F6": -0.86, "F7": -0.74}, "work_function_eV": {"clean": 4.54, "with_it": 4.49}, "d_band_centre_of_the_bonded_atoms_when_clean_eV": 1.04, "moment_of_the_cell_μB": {"clean": 2.07, "with_it": 0.75}, "largest_move_of_a_slab_atom_Å": 0.41, "wavenumbers_cm-1": "166i 66 100 125 141 178 196 210 241 332 452 490 691 758 786 1227 1393 1401 2946 3030 3032", "structure_Å": "C1 0.00 0.00 2.88; H2 -1.08 -0.19 2.79; H3 0.17 1.06 3.12; H4 0.39 -0.62 3.70; Si5 0.92 -0.42 1.30; F6 2.52 -0.02 1.93; F7 0.76 -2.54 1.95; Ti(s) 0.76 -0.44 -1.15; Ti(s) 3.40 0.48 -0.01; Ti(s) 0.35 -3.13 0.17; Si(s) -1.42 -1.28 -0.10; Si(s) 1.06 1.88 -0.06; Si(s) 2.65 -1.95 -0.30"}}, "doubts": ["Some of these results are doubtful; see the notes after them."], "notes_on_the_results": {"doubts": ["SiF2CH3* has no spin in r²SCAN+rVV10, which would make the slab a stronger magnet. Its energy includes rev-vdW-DF2's change with spin less the clean slab's, of -0.01 eV.", "SiF2CH3* had the program's warning on its electronic state: unconfirmed state.", "SiFCH3* has no spin in r²SCAN+rVV10, which would make the slab a stronger magnet. Its energy includes rev-vdW-DF2's change with spin less the clean slab's, of -0.01 eV.", "SiFCH3* had the program's warning on its electronic state: unconfirmed state.", "F* has no spin in r²SCAN+rVV10, which would make the slab a stronger magnet. Its energy includes rev-vdW-DF2's change with spin less the clean slab's, of -0.04 eV.", "F* had the program's warning on its electronic state: changed order, unconfirmed state.", "The top has no spin in r²SCAN+rVV10, which would make the slab a stronger magnet. Its energy includes rev-vdW-DF2's change with spin less the clean slab's, of -0.02 eV.", "The top had the program's warning on its electronic state: unconfirmed state."]}, "run_times": ["a search for a fragment's poses with the learned potential PET-MAD (97 atoms): 819 s on 16 vCPUs (Intel Xeon).", "a search for a step's saddles with the learned potential PET-MAD (97 atoms): 1,727 s on 16 vCPUs (Intel Xeon).", "rev-vdW-DF2 search for a saddle and its ends in our DFT code, with the learned potential PET-MAD choosing the steps, 2 runs (97 atoms): 1,505 to 4,043 s each on 16 vCPUs (AMD EPYC, Intel Xeon).", "rev-vdW-DF2 relaxation of a slab in our DFT code (90 atoms): 360 s on 16 vCPUs (AMD EPYC).", "rev-vdW-DF2 single point on a slab in our DFT code, with a search for lower electronic states, 5 runs (90 to 97 atoms): 38 to 9,352 s each on 16 vCPUs (AMD EPYC, Intel Xeon).", "r²SCAN+rVV10 single point on a slab in our DFT code, with a search for lower electronic states, 2 runs (90 to 97 atoms): 302 to 334 s each on 16 vCPUs (Intel Xeon).", "optB88-vdW single point on a slab in our DFT code, with a search for lower electronic states, 2 runs (90 to 97 atoms): 889 to 1,223 s each on 16 vCPUs (AMD EPYC).", "RPBE single point on a slab in our DFT code, with a search for lower electronic states, 2 runs (90 to 97 atoms): 883 to 1,175 s each on 16 vCPUs (AMD EPYC).", "searches for saddles and their ends with a learned potential, and not DFT (97 atoms): 29 s on one shared H100.", "rev-vdW-DF2 force constants of an adsorbate by finite differences in our DFT code, 2 runs (97 atoms): 1,857 to 2,215 s each on 16 vCPUs (Intel Xeon)."]}